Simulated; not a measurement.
{"material": "amorphous Si₆₀B₃₄P₆ oxide", "family": "silicate glasses and oxynitrides", "design": {"base": "Si", "second": "B", "second_percent": 34, "third": "P", "third_percent": 6, "fourth": null, "fourth_percent": 0, "nitrogen": 0}, "nominal_atomic_percent": {"B": 11.89, "O": 65.03, "P": 2.1, "Si": 20.98}, "method": "One cell of this glass, which learned potentials quenched from the melt and DFT then relaxed. One cell's values scatter about the glass's. Springs kept the hot anions from pairing. So fast a quench leaves more disorder than a real glass has, and the composition may really crystallise or unmix. VASP then calculated the cells in r²SCAN+rVV10 at one k-point, without spin. A cell counts as relaxed if no force is over 0.15 eV/Å. A learned potential proposes how the ions follow a strain or a field, and directions in which it slides are pinned. That can leave one cell's modulus a fifth too high. The moduli are Voigt's averages, an upper bound. Neighbours are counted within 1.32 times the cation's usual distance to its three nearest anions, and their means are over the cations. The mean bond length averages each kind of bond's median. The formation energy is from the elements' crystals and molecules, whose runs had their own cutoff and k-meshes, with no correction. The electrons' responses are plain r²SCAN's. The spectrum is of independent electrons on a finer mesh, with the empty bands raised by HSE06's shift. Tauc's line is fitted where α is 30,000 to 200,000 per cm, and no gap is given where it ends well below the cells' lowest transitions. The index is at 633 nm, from ε∞ in a finite field, with that spectrum's dispersion.", "check_against_measurements": {"summary": "Against measurements on dense films and bulk glasses of oxides and oxynitrides, this method's mean error, and its root-mean-square error in a change, were: density 1% low and 5% (45 cases); Young's modulus 18% low and 21% (29 cases); index 1% high and 3% (34 cases); dielectric constant κ 3% low and 37% (76 cases); Tauc gap 13% low and 23% (31 cases, and 1 with no value). Over amorphous materials of all sorts, they were 1% high and 2% for 50 bond lengths, and 1% high and 13% for 53 coordination numbers. No formation energy or thermal conductivity was compared.", "properties": {"density": {"bar": "met", "least_change_taken_as_resolved": "12%"}, "Young's modulus": {"bar": "missed, with an error in a change of 21% (23% among films), against a bar of 11% and 64% for predicting no change", "least_change_taken_as_resolved": "26%"}, "refractive index": {"bar": "missed, with an error in a change of 4.1% among films, against a bar of 3.5% and 19% for predicting no change", "least_change_taken_as_resolved": "7%"}, "dielectric constant κ": {"bar": "missed, with an error in a change of 37% (45% among films), against a bar of 15% and 90% for predicting no change", "least_change_taken_as_resolved": "45%"}, "Tauc gap": {"bar": "missed, with an error in a change of 23%, against a bar of 9% and 39% for predicting no change", "least_change_taken_as_resolved": "26%"}, "mean bond length": {"bar": "missed, with an error in a change of 2.7% among films, against a bar of 2% and 22% for predicting no change", "least_change_taken_as_resolved": "4%"}, "mean coordination number": {"bar": "missed, with an error in a change of 13% (15% among films), against a bar of 10% and 69% for predicting no change", "least_change_taken_as_resolved": "17%"}}}, "atoms_in_the_cell": {"B": 12, "O": 65, "P": 2, "Si": 21}, "density_g_per_cm3": 2.11, "mean_coordination": 3.714, "mean_bond_length_angstrom": 1.544, "formation_energy_ev_per_atom": -2.775, "failures": ["It gave no elastic constants. They came out unstable, which this method's noise can cause."], "structure_from_the_learned_potential": {"cubic_cell_side_angstrom": 11.289, "positions_angstrom": {"B": [[0.756, 8.096, 7.813], [2.712, 1.221, 0.865], [7.417, 6.121, 6.876], [7.599, 8.513, 3.287], [4.045, 4.579, 8.534], [8.485, 9.06, 10.242], [10.856, 9.411, 10.762], [6.563, 10.273, 6.685], [5.488, 9.206, 4.758], [0.323, 1.275, 7.522], [9.37, 10.332, 3.463], [0.673, 7.795, 5.25]], "O": [[1.181, 2.369, 7.103], [11.222, 6.985, 4.408], [10.672, 2.41, 10.529], [11.144, 0.434, 6.499], [6.505, 7.014, 7.443], [1.227, 5.917, 11.032], [4.049, 0.992, 4.268], [3.841, 0.686, 0.379], [2.718, 7.632, 2.629], [1.431, 0.588, 4.439], [0.375, 6.023, 2.058], [1.154, 9.356, 8.093], [7.166, 4.857, 6.467], [7.017, 4.968, 2.564], [6.547, 0.138, 7.396], [4.3, 8.622, 4.439], [4.701, 5.069, 9.611], [5.615, 7.534, 10.03], [11.083, 8.112, 11.17], [0.773, 3.817, 0.991], [8.591, 2.805, 2.567], [2.802, 4.015, 8.724], [2.802, 5.664, 4.353], [4.2, 1.469, 6.846], [6.298, 2.7, 7.794], [5.57, 7.96, 1.345], [0.401, 7.685, 6.575], [7.458, 7.308, 2.712], [5.466, 3.118, 5.318], [0.659, 7.144, 8.817], [8.438, 8.376, 9.049], [0.642, 10.215, 10.583], [2.994, 10.558, 9.529], [9.602, 9.832, 10.498], [10.263, 1.976, 8.075], [4.913, 6.101, 2.982], [4.592, 4.608, 7.275], [7.521, 8.994, 11.168], [5.016, 0.929, 9.341], [2.846, 3.119, 5.042], [10.465, 10.428, 4.298], [8.646, 6.783, 6.846], [7.633, 9.42, 6.826], [2.844, 10.245, 3.006], [1.696, 1.594, 0.02], [2.714, 5.223, 1.676], [8.893, 0.16, 2.8], [0.22, 4.041, 8.82], [10.792, 1.611, 1.683], [9.058, 3.757, 9.345], [10.365, 1.741, 4.271], [8.833, 9.113, 3.23], [1.656, 8.635, 4.806], [0.904, 0.626, 8.632], [7.37, 5.543, 9.764], [9.971, 6.012, 10.175], [9.562, 5.152, 3.185], [8.797, 4.541, 0.641], [0.598, 4.403, 4.165], [6.626, 9.142, 4.035], [1.583, 4.864, 6.576], [5.496, 9.956, 5.91], [5.927, 5.651, 0.559], [5.187, 9.987, 10.832], [2.508, 1.433, 2.193]], "P": [[1.287, 5.248, 1.117], [10.378, 3.013, 9.138]], "Si": [[6.211, 6.415, 2.027], [1.971, 4.468, 5.05], [1.422, 10.532, 9.187], [11.183, 0.481, 4.918], [4.254, 11.172, 10.316], [4.13, 2.175, 5.369], [5.869, 5.956, 10.291], [8.441, 4.397, 2.258], [2.713, 0.49, 3.494], [7.83, 8.031, 7.604], [11.019, 5.643, 3.567], [5.92, 3.855, 6.702], [8.737, 5.008, 10.397], [3.355, 6.182, 2.929], [2.866, 8.81, 3.736], [5.49, 1.282, 7.843], [0.346, 2.291, 0.531], [9.621, 1.615, 2.84], [5.922, 8.612, 11.226], [0.052, 6.824, 10.256], [1.509, 3.775, 7.774]]}}, "structure_relaxed_by_dft": {"cubic_cell_side_angstrom": 11.274, "positions_angstrom": {"B": [[0.757, 8.092, 7.811], [2.722, 1.229, 0.868], [7.421, 6.13, 6.841], [7.594, 8.46, 3.28], [4.041, 4.578, 8.501], [8.49, 9.043, 10.234], [10.864, 9.405, 10.76], [6.555, 10.271, 6.685], [5.476, 9.165, 4.769], [0.31, 1.265, 7.517], [9.366, 10.298, 3.449], [0.651, 7.788, 5.242]], "O": [[1.166, 2.36, 7.085], [11.184, 6.969, 4.407], [10.647, 2.397, 10.521], [11.122, 0.413, 6.501], [6.512, 7.025, 7.429], [1.245, 5.909, 11.026], [4.039, 0.983, 4.273], [3.848, 0.682, 0.389], [2.708, 7.627, 2.61], [1.42, 0.599, 4.437], [0.365, 6.007, 2.055], [1.151, 9.35, 8.105], [7.159, 4.873, 6.422], [6.983, 4.931, 2.562], [6.536, 0.16, 7.382], [4.275, 8.619, 4.434], [4.704, 5.059, 9.577], [5.602, 7.527, 10.018], [11.088, 8.102, 11.164], [0.761, 3.815, 0.986], [8.575, 2.784, 2.547], [2.803, 4.0, 8.694], [2.782, 5.676, 4.354], [4.194, 1.491, 6.848], [6.296, 2.728, 7.779], [5.552, 7.95, 1.345], [0.389, 7.691, 6.57], [7.465, 7.273, 2.66], [5.47, 3.11, 5.294], [0.672, 7.131, 8.808], [8.448, 8.35, 9.043], [0.665, 10.214, 10.594], [3.006, 10.572, 9.505], [9.605, 9.817, 10.487], [10.228, 1.967, 8.067], [4.902, 6.099, 2.989], [4.585, 4.617, 7.239], [7.519, 8.971, 11.156], [5.025, 0.96, 9.34], [2.844, 3.125, 5.035], [10.451, 10.4, 4.298], [8.656, 6.799, 6.816], [7.636, 9.43, 6.832], [2.819, 10.24, 2.993], [1.705, 1.603, 0.019], [2.703, 5.205, 1.687], [8.895, 0.138, 2.775], [0.22, 4.018, 8.823], [10.796, 1.604, 1.695], [9.046, 3.755, 9.335], [10.327, 1.729, 4.278], [8.816, 9.083, 3.23], [1.634, 8.621, 4.782], [0.888, 0.637, 8.64], [7.366, 5.555, 9.759], [9.977, 5.999, 10.17], [9.532, 5.13, 3.184], [8.788, 4.543, 0.645], [0.594, 4.39, 4.147], [6.624, 9.036, 4.069], [1.562, 4.862, 6.567], [5.491, 9.94, 5.907], [5.896, 5.634, 0.556], [5.199, 9.981, 10.796], [2.509, 1.449, 2.196]], "P": [[1.281, 5.236, 1.122], [10.356, 2.997, 9.132]], "Si": [[6.196, 6.385, 2.021], [1.959, 4.469, 5.044], [1.429, 10.533, 9.187], [11.159, 0.472, 4.918], [4.265, 11.175, 10.301], [4.125, 2.177, 5.36], [5.855, 5.948, 10.272], [8.414, 4.376, 2.252], [2.701, 0.497, 3.492], [7.842, 8.034, 7.592], [10.986, 5.63, 3.564], [5.919, 3.868, 6.669], [8.732, 5.007, 10.386], [3.345, 6.179, 2.928], [2.846, 8.804, 3.722], [5.492, 1.309, 7.84], [0.347, 2.285, 0.53], [9.608, 1.6, 2.832], [5.916, 8.605, 11.215], [0.07, 6.816, 10.248], [1.497, 3.765, 7.761]]}}, "run_times": ["melt and quench on the learned potential PET-MAD-S 1.6 (with VASP's single points, to correct its pressure), 6 runs (100 atoms): 6,182 to 6,832 s each on 4 vCPUs (AMD EPYC).", "r²SCAN+rVV10 relaxation in VASP, 6 runs (100 atoms): 322 to 499 s each on 16 vCPUs (AMD EPYC).", "r²SCAN response to a field in VASP, 4 runs (100 atoms): 1,145 to 1,957 s each on 16 vCPUs (AMD EPYC).", "r²SCAN+rVV10 force constants in VASP, 4 runs (100 atoms): 350 to 1,058 s each on 16 vCPUs (AMD EPYC, Intel Xeon).", "r²SCAN+rVV10 elastic constants in VASP, 5 runs (100 atoms): 1,017 to 1,250 s each on 16 vCPUs (AMD EPYC).", "HSE06 levels in VASP, 4 runs (100 atoms): 109 to 164 s each on 16 vCPUs (AMD EPYC, Intel Xeon).", "r²SCAN optical spectrum in VASP, 4 runs (100 atoms): 325 to 1,062 s each on 16 vCPUs (AMD EPYC, Intel Xeon).", "r²SCAN response to a field in VASP (again, by damped steps, as the Born charges had missed their sum rule), 3 runs (100 atoms): 1,263 to 2,588 s each on 16 vCPUs (AMD EPYC, Intel Xeon).", "r²SCAN+rVV10 elastic constants in VASP, with no result: 1,216 s on 16 vCPUs (AMD EPYC)."]}